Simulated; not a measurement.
{"series": "Responses to fields and strains: HfO2 with 2n Gd on cation sites, n Si on cation sites and n anion vacancies, in a cell of 32 formula units, stress-free", "what_changes": "the number n", "about": "These values are gathered from the members' own records, and the series may have further members that aren't given here. A pair of members is compared in the methods that have both. The methods disagree on it if two put it in opposite orders, each by more than any stated margin, and it's otherwise too close to tell if one is within that margin. Signs are counted likewise. A percentage is null where the mean size is within the margin. Agreement between methods doesn't show that they're right.", "quantities": [{"quantity": "the polar phase's mean static permittivity", "methods_and_checks": ["DFT, for one domain at 0 K, from structures that the learned potential PET-MAD proposed. Each functional has its own relaxations. Against measurements, the static permittivity of stress-free cells in r²SCAN+rVV10 had errors of −31 to +145% (8 values) in HfO2 and its alloys and −11 to +27% (6 values) in ZrO2 and its alloys."], "members": [{"member": "n = 0 (Hf32O64)", "r²SCAN+rVV10": 20.9, "r²SCAN": 21.6, "PBEsol": 22.3, "LDA": 21.1, "HSE06": 20.8}, {"member": "n = 1 (Hf29Gd2SiO63)", "r²SCAN+rVV10": 22.0, "r²SCAN": 22.3, "PBEsol": 23.2, "LDA": 22.7, "HSE06": 21.5}, {"member": "n = 2 (Hf26Gd4Si2O62)", "note": "In every method the polar cell lies 25 to 40% of the way from the pure phase to the tetragonal phase, so its piezoelectric constants can be far from an undistorted one's.", "r²SCAN+rVV10": 34.7, "r²SCAN": 28.4, "PBEsol": 42.8, "LDA": 24.9}], "agreement": {"margin": 0.2, "all methods": {"on_each_member's_sign": {"agree": 3, "disagree": 0}, "on_each_pair's_order": {"agree": 3, "disagree": 0}}, "r²SCAN against r²SCAN+rVV10": {"on_each_member's_sign": {"agree": 3, "disagree": 0}, "on_each_pair's_order": {"agree": 3, "disagree": 0}, "mean_difference": -1.77, "mean_absolute_difference_as_percent_of_the_mean_size": 9.4, "mean_absolute_difference_in_changes_between_members_as_percent_of_their_mean_size": 50.7}, "PBEsol against r²SCAN+rVV10": {"on_each_member's_sign": {"agree": 3, "disagree": 0}, "on_each_pair's_order": {"agree": 3, "disagree": 0}, "mean_difference": 3.57, "mean_absolute_difference_as_percent_of_the_mean_size": 13.8, "mean_absolute_difference_in_changes_between_members_as_percent_of_their_mean_size": 50.0}, "LDA against r²SCAN+rVV10": {"on_each_member's_sign": {"agree": 3, "disagree": 0}, "on_each_pair's_order": {"agree": 3, "disagree": 0}, "mean_difference": -2.97, "mean_absolute_difference_as_percent_of_the_mean_size": 13.8, "mean_absolute_difference_in_changes_between_members_as_percent_of_their_mean_size": 76.1}, "HSE06 against r²SCAN+rVV10": {"on_each_member's_sign": {"agree": 2, "disagree": 0}, "on_each_pair's_order": {"agree": 1, "disagree": 0}, "mean_difference": -0.3, "mean_absolute_difference_as_percent_of_the_mean_size": 1.4, "mean_absolute_difference_in_changes_between_members_as_percent_of_their_mean_size": 36.4}}}, {"quantity": "the polar phase's e33, in C/m²", "methods_and_checks": ["DFT, for one domain at 0 K, from structures that the learned potential PET-MAD proposed. Each functional has its own relaxations. Signs are for an axis along the polarisation, as counted from the fluorite structure. This quantity wasn't checked against measurements in HfO2 or ZrO2."], "members": [{"member": "n = 0 (Hf32O64)", "r²SCAN+rVV10": -1.4, "r²SCAN": -1.27, "PBEsol": -1.34, "LDA": -1.47, "HSE06": -1.3}, {"member": "n = 1 (Hf29Gd2SiO63)", "r²SCAN+rVV10": -0.81, "r²SCAN": -0.81, "PBEsol": -0.8, "LDA": -0.75, "HSE06": -0.86}, {"member": "n = 2 (Hf26Gd4Si2O62)", "note": "In every method the polar cell lies 25 to 40% of the way from the pure phase to the tetragonal phase, so its piezoelectric constants can be far from an undistorted one's.", "r²SCAN": -1.01, "PBEsol": -7.16, "LDA": -1.46}]}, {"quantity": "the polar phase's d33 with its plane clamped, in pm/V", "methods_and_checks": ["DFT, for one domain at 0 K, from structures that the learned potential PET-MAD proposed. Each functional has its own relaxations. Signs are for an axis along the polarisation, as counted from the fluorite structure. This quantity wasn't checked against measurements in HfO2 or ZrO2."], "members": [{"member": "n = 0 (Hf32O64)", "r²SCAN+rVV10": -3.42, "r²SCAN": -3.1, "PBEsol": -3.42, "LDA": -3.64, "HSE06": -3.11}, {"member": "n = 1 (Hf29Gd2SiO63)", "r²SCAN+rVV10": -1.9, "r²SCAN": -1.97, "PBEsol": -1.97, "LDA": -1.53, "HSE06": -2.1}, {"member": "n = 2 (Hf26Gd4Si2O62)", "note": "In every method the polar cell lies 25 to 40% of the way from the pure phase to the tetragonal phase, so its piezoelectric constants can be far from an undistorted one's.", "r²SCAN": -3.15, "PBEsol": -36.9, "LDA": -4.38}]}, {"quantity": "the tetragonal phase's mean static permittivity", "methods_and_checks": ["DFT, for one domain at 0 K, from structures that the learned potential PET-MAD proposed. Each functional has its own relaxations. Against measurements, the static permittivity of stress-free cells in r²SCAN+rVV10 had errors of −31 to +145% (8 values) in HfO2 and its alloys and −11 to +27% (6 values) in ZrO2 and its alloys."], "members": [{"member": "n = 0 (Hf32O64)", "r²SCAN+rVV10": 79.6, "r²SCAN": 122.1, "PBEsol": 85.4, "LDA": 56.2, "HSE06": 81.3}, {"member": "n = 1 (Hf29Gd2SiO63)", "note": "In r²SCAN+rVV10, r²SCAN and HSE06 the tetragonal cell has distorted with the cell's own period, and only 35 to 55% of the Hf and Zr that could have eight bonds keep them. That can halve its permittivity. The other methods are in a less distorted form. In r²SCAN+rVV10 the tetragonal cell would deform if it were wholly free, so its permittivity is only that of a held cell. The other methods weren't tested for that. The tetragonal phase's atoms moved further after its cell was relaxed, which leaves a stress of 1.1 GPa in r²SCAN+rVV10.", "PBEsol": 42.7, "LDA": 35.8, "HSE06": 29.2}, {"member": "n = 2 (Hf26Gd4Si2O62)", "note": "In every method the tetragonal cell has distorted with the cell's own period, and only 36 to 41% of the Hf and Zr that could have eight bonds keep them. That can halve its permittivity.", "r²SCAN+rVV10": 24.7, "r²SCAN": 25.5, "PBEsol": 26.2, "LDA": 24.8, "HSE06": 24.4}]}, {"quantity": "the monoclinic phase's mean static permittivity", "methods_and_checks": ["DFT, for one domain at 0 K, from structures that the learned potential PET-MAD proposed. Each functional has its own relaxations. Against measurements, the static permittivity of stress-free cells in r²SCAN+rVV10 had errors of −31 to +145% (8 values) in HfO2 and its alloys and −11 to +27% (6 values) in ZrO2 and its alloys."], "members": [{"member": "n = 0 (Hf32O64)", "r²SCAN+rVV10": 17.3, "r²SCAN": 17.6, "PBEsol": 18.2, "LDA": 17.5, "HSE06": 17.0}, {"member": "n = 1 (Hf29Gd2SiO63)", "r²SCAN+rVV10": 17.4, "r²SCAN": 17.8, "PBEsol": 18.4, "LDA": 17.5, "HSE06": 17.3}, {"member": "n = 2 (Hf26Gd4Si2O62)", "r²SCAN+rVV10": 16.6, "r²SCAN": 17.1, "PBEsol": 17.5, "LDA": 16.7, "HSE06": 16.6}], "agreement": {"margin": 0.2, "all methods": {"on_each_member's_sign": {"agree": 3, "disagree": 0}, "on_each_pair's_order": {"agree": 2, "disagree": 0, "too_close_to_tell": 1}}, "r²SCAN against r²SCAN+rVV10": {"on_each_member's_sign": {"agree": 3, "disagree": 0}, "on_each_pair's_order": {"agree": 2, "disagree": 0, "too_close_to_tell": 1}, "mean_difference": 0.4, "mean_absolute_difference_as_percent_of_the_mean_size": 2.3, "mean_absolute_difference_in_changes_between_members_as_percent_of_their_mean_size": 25.0}, "PBEsol against r²SCAN+rVV10": {"on_each_member's_sign": {"agree": 3, "disagree": 0}, "on_each_pair's_order": {"agree": 2, "disagree": 0, "too_close_to_tell": 1}, "mean_difference": 0.933, "mean_absolute_difference_as_percent_of_the_mean_size": 5.5, "mean_absolute_difference_in_changes_between_members_as_percent_of_their_mean_size": 12.5}, "LDA against r²SCAN+rVV10": {"on_each_member's_sign": {"agree": 3, "disagree": 0}, "on_each_pair's_order": {"agree": 2, "disagree": 0, "too_close_to_tell": 1}, "mean_difference": 0.133, "mean_absolute_difference_as_percent_of_the_mean_size": 0.8, "mean_absolute_difference_in_changes_between_members_as_percent_of_their_mean_size": 12.5}, "HSE06 against r²SCAN+rVV10": {"on_each_member's_sign": {"agree": 3, "disagree": 0}, "on_each_pair's_order": {"agree": 2, "disagree": 0, "too_close_to_tell": 1}, "mean_difference": -0.133, "mean_absolute_difference_as_percent_of_the_mean_size": 0.8, "mean_absolute_difference_in_changes_between_members_as_percent_of_their_mean_size": 37.5}}}]}